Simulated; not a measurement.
{"formula": "CrTi2F9", "space_group": "C2", "property": "dielectric response", "method": {"name": "r²SCAN+U (U = 1 eV on Cr and 1.4 eV on Ti) finite displacements for the vibrations and the Born charges, by forces and Berry phases, and HSE06 perturbation theory for the electronic permittivity, at 0 K, in its magnetic order", "program": "dft", "known_error": "In our tests of this method on magnetic insulators in which HSE06 gave a value, most of them with a U, the electronic permittivity was typically 5% from the measured one (12 crystals, whose mean errors reached 10%), and the static one typically 7% (15, many measured at room temperature, whose mean errors reached 21%)."}, "notes": ["Perturbation theory here doesn't take r²SCAN with spin, so the electronic permittivity is HSE06's, on the same structure.", "The indices and the reflectance, at normal incidence, hold well below the gap and above the vibrations, and the polarisability is by Clausius and Mossotti's relation. A single permittivity is a mean over directions, and the single index and the reflectance follow from the mean electronic permittivity. The principal indices are listed lowest first, and the birefringence is their spread.", "Tensors have x along a and y in the plane of a and b, and a Born tensor is that of the atom at its site's listed position, with a row for each direction of the field. An element's sites are numbered in the structure's order.", "The listed frequencies are harmonic, at Γ and transverse, with each degenerate set given once. Stability away from Γ wasn't calculated.", "The static permittivity is for a cell that keeps its shape, so it leaves out any part from a piezoelectric strain.", "The remaining notes are on the crystal's structure and ground state.", "In our tests on five chlorides and bromides, the gap in r²SCAN with a U was up to 1.5 eV too narrow. We have tested no fluoride, whose gap may be several eV too narrow.", "r²SCAN+U can choose the wrong magnetic order, or give one to a crystal that really has none.", "With a U, an order of the d orbitals can distort a crystal far more than it really does."], "caution": "Some of these results are doubtful; see the notes after them.", "structure": {"cell": {"a": 9.56, "b": 5.506, "c": 6.759, "beta": 90.37}, "sites": [["Cr", "2a", 0, 0, 0], ["Ti", "4c", 0.1666, 0.5024, 0.3289], ["F", "2b", 0, 0.5088, 0.5], ["F", "4c", 0.0829, 0.2409, 0.1624], ["F", "4c", 0.0842, 0.7491, 0.1613], ["F", "4c", 0.1611, 0.997, 0.8375], ["F", "4c", 0.2499, 0.2683, 0.502]], "relaxed_in": "r²SCAN+U (U = 1 eV on Cr and 1.4 eV on Ti)", "starting_structure": "a calculated one, made by putting other elements into a structure from the Materials Project or the Crystallography Open Database and relaxing it with the learned potential PET-OMat"}, "values": {"static_permittivity": 5.81, "electronic_permittivity": 2.28, "ionic_permittivity": 3.53, "refractive_index": 1.51, "principal_refractive_indices": [1.502, 1.504, 1.52], "birefringence": 0.017, "reflectance_below_the_gap": 0.041, "electronic_polarisability_Å3_per_formula_unit": 12.7, "static_permittivity_tensor": [[5.66, 0, 0.3], [0, 6.04, 0], [0.3, 0, 5.72]], "electronic_permittivity_tensor": [[2.29, 0, -0.02], [0, 2.26, 0], [-0.02, 0, 2.28]], "born_charges_e": [{"site": "Cr", "mean": 3.67, "tensor": [[3.67, 0, -0.1], [0, 3.61, 0], [-0.04, 0, 3.72]]}, {"site": "Ti", "mean": 3.87, "tensor": [[3.81, -0.23, 0.15], [-0.24, 3.94, -0.38], [0.11, -0.28, 3.86]]}, {"site": "F1", "mean": -1.21, "tensor": [[-1.88, 0, 0.92], [0, -0.59, 0], [0.8, 0, -1.17]]}, {"site": "F2", "mean": -1.24, "tensor": [[-0.86, -0.58, -0.5], [-0.57, -1.59, -0.81], [-0.53, -0.87, -1.26]]}, {"site": "F3", "mean": -1.32, "tensor": [[-0.92, 0.59, -0.47], [0.65, -1.69, 0.91], [-0.55, 0.96, -1.35]]}, {"site": "F4", "mean": -1.27, "tensor": [[-1.97, -0.03, 0.98], [0.04, -0.55, -0.07], [1.04, -0.02, -1.28]]}, {"site": "F5", "mean": -1.27, "tensor": [[-0.96, 0.63, -0.58], [0.56, -1.62, 0.84], [-0.45, 0.73, -1.24]]}], "infrared_active_frequencies_cm-1": [62, 68, 71, 87, 90, 91, 175, 176, 185, 190, 194, 215, 232, 232, 237, 241, 242, 254, 340, 341, 351, 355, 366, 368, 511, 519, 520, 525, 534, 543, 550, 666, 683], "permittivity_that_each_adds": [0.04, 0.01, 0.02, 0.03, 0.0, 0.02, 0.02, 0.02, 0.0, 0.01, 0.0, 0.0, 0.03, 0.0, 0.0, 0.56, 0.55, 0.41, 0.01, 0.01, 0.01, 0.0, 0.02, 0.01, 0.13, 0.33, 0.45, 0.42, 0.31, 0.03, 0.08, 0.0, 0.0], "other_optical_frequencies_cm-1": [], "highest_polar_longitudinal_frequency_cm-1": 719}, "ground_state": {"method": "r²SCAN+U", "program": "dft", "energy_above_hull_meV_per_atom": 13, "magnetic_order": "ferrimagnetic"}, "notes_on_the_results": {"notes": ["Of the 3.53 that the ions add to the mean permittivity, 0.56 comes from the vibration at 241 cm⁻¹ (kinetic energy 66% F and 30% Ti), 0.55 from that at 242 cm⁻¹ (67% F and 29% Ti) and 0.45 from that at 520 cm⁻¹ (79% F and 16% Ti). The polar vibrations' mean frequency, weighted by what each adds and taken over inverse squares, is 291 cm⁻¹. That leaves out those under 87 cm⁻¹, which together add only 0.07.", "The lowest optical vibration's kinetic energy is 100% F, and the highest one's 90% F.", "Where the gap without exact exchange is narrow or closed, as it is here, HSE06's electronic permittivity can be far off.", "For comparison, the crystal was relaxed again and calculated wholly in PBEsol, with a U of 2.8 eV on Cr and 4 eV on Ti. Its volume there is 0.8% larger. Its gap on the k-mesh is then 1.98 eV. That gives a mean electronic permittivity of 2.46 and a static one of 6.18, with the lowest vibration at 59 cm⁻¹. That relaxation, and any run in PBEsol with phonons or Berry phases, count in this record's times, but not in its values.", "The remaining notes are on the crystal's structure and ground state.", "The crystal's relaxation began in space group P-3m1 with 12 atoms in the primitive cell, and didn't keep that symmetry."]}, "run_times": {"this_property": ["r²SCAN+U finite-difference Γ-point phonons with their ground state (12 atoms, 144 k-points, spin-polarised): 30 min on 16 vCPUs (AMD EPYC).", "r²SCAN+U single point with Berry-phase polarisation, 37 runs (12 atoms, 294 k-points, spin-polarised): 28 to 77 s each on 16 vCPUs (AMD EPYC), summing to 33 min.", "HSE06 single point (12 atoms, 48 k-points, spin-polarised): 4.6 min on 16 vCPUs (AMD EPYC).", "HSE06 DFPT permittivity and Born charges with their ground state (12 atoms, 48 k-points, further k-points of its own for the field's response, spin-polarised): 3.9 min on 32 vCPUs (AMD EPYC).", "PBEsol+U single point, 4 runs (12 atoms, spin-polarised): from 9 s (36 k-points, light settings) to 20 s (48 k-points) on 4 vCPUs (AMD EPYC), summing to 57 s.", "PBEsol+U search for the lowest filling of the orbitals, 2 runs (12 atoms, 18 k-points, spin-polarised, light settings): 9 to 37 s each on 4 vCPUs (AMD EPYC).", "PBEsol+U relaxation (12 atoms, 48 k-points, spin-polarised, 9 steps): 43 s on 4 vCPUs (AMD EPYC).", "PBEsol+U relaxation (12 atoms, 240 k-points, spin-polarised, 2 steps): 18 s on 16 vCPUs (AMD EPYC).", "PBEsol+U single point with band energies, 2 runs (12 atoms, 240 k-points, spin-polarised): 16 s (bands at 17 k-points) and 20 s (bands at 87 k-points) on 16 vCPUs (AMD EPYC).", "PBEsol+U DFPT Γ-point phonons, permittivity and Born charges with their ground state (12 atoms, 90 k-points, spin-polarised): 10 min on 16 vCPUs (AMD EPYC).", "Together these used 23 vCPU-hours."]}}